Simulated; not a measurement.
{"formula": "MnAg4Au3", "space_group": "C2/m", "property": "Bader charges", "method": {"name": "r²SCAN, with Bader's analysis of the density", "program": "our DFT code", "known_error": "In our tests on over 100 crystals, our DFT code's and VASP's mean charges of an element differed by 0.01 e in the median, and by about 0.3 e at most, in perchlorates, where our DFT code's match a calculation with all the electrons."}, "notes": ["Sites are numbered by element in the order of the structure's list, and are given only where an element's atoms differ by 0.05 e or more.", "A Bader charge is not an oxidation state: in a salt it's usually smaller, and in an alloy it also counts how the atoms share the space.", "Our own script averages the atoms' charges, and gives any maximum of the density on a bond between two like atoms of a non-metal or metalloid to those atoms.", "Electrons between the atoms, as in an electride, count as an atom's unless the density has a maximum there.", "The values leave out spin–orbit coupling.", "The remaining notes are on the crystal's structure and ground state.", "r²SCAN can give a metal moments that are too large, or that the real one lacks, and can choose the wrong order."], "caution": "The crystal's structure or ground state is in some doubt; see the notes after the results.", "values": {"mean_charges_e": {"Mn": 0.81, "Ag": 0.03, "Au": -0.32}, "charges_of_unlike_sites_e": {"Ag1": 0.1, "Ag2": -0.03, "Au1": -0.61, "Au2": -0.17}, "mean_basin_volumes_Å3": {"Mn": 12.8, "Ag": 16.7, "Au": 19.3}}, "structure": {"cell": {"a": 19.766, "b": 2.906, "c": 4.945, "beta": 104.66}, "sites": [["Mn", "2a", 0, 0, 0], ["Ag", "4i", 0.1243, 0, 0.7866], ["Ag", "4i", 0.3772, 0, 0.7188], ["Au", "2d", 0, 0.5, 0.5], ["Au", "4i", 0.2497, 0, 0.2506]], "relaxed_in": "r²SCAN", "starting_structure": "a calculated one from the Alexandria database"}, "ground_state": {"method": "r²SCAN", "program": "our DFT code", "energy_above_hull_meV_per_atom": 85, "magnetic_order": "antiferromagnetic"}, "notes_on_the_results": {"notes": ["The remaining notes are on the crystal's structure and ground state.", "In its magnetic order, a distortion strains the crystal by up to 0.2%, which is averaged out in the structure that is given."]}, "run_times": {"this_property": ["Our DFT code, r²SCAN single point with Bader charges (16 atoms, 320 k-points, spin-polarised): 2.5 min on 16 vCPUs (AMD EPYC)."]}}